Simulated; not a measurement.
{"formula": "KLiTcCl6", "space_group": "P-31c", "property": "magnetic ground state among collinear orders", "method": {"name": "r²SCAN+rVV10", "program": "dft", "known_error": "On insulators without a U in our tests, it told rightly whether a magnet has a net moment or is an antiferromagnet in 124 of 135, missed measured ordered moments by 0.4 μB on average, and gave an order to 9 of 22 that really have none. Its competing phases and elements may have used any of our builds. Put on one zero, their energies agreed within 0.13 meV per atom in nine of ten, but about one magnetic run in fifty ended in another state."}, "notes": ["The moments are spins alone, and a site's is that within a sphere whose radius is about 0.4 of its atom's shortest bond. That holds only a third to three quarters of a 4d or 5d ion's spin.", "Without a U, the gap in r²SCAN+rVV10 of a compound with moments on an open d shell can be several times too narrow.", "The nearest spins form triangles, whose three spins can't all be opposed. So a non-collinear order, which this search leaves out, may be lower."], "caution": "Some of these results are doubtful; see the notes after them.", "structure": {"cell": {"a": 6.355, "c": 13.505}, "sites": [["K", "2b", 0, 0, 0], ["Li", "2c", "1/3", "2/3", 0.25], ["Tc", "2d", "2/3", "1/3", 0.25], ["Cl", "12i", 0.0196, 0.375, 0.6488]], "relaxed_in": "r²SCAN+rVV10", "starting_structure": "a calculated one from the Alexandria database"}, "values": {"magnetic_order": "antiferromagnetic", "kind_of_order_is_decided_in_this_method": true, "net_moment_μB_per_formula_unit": 0.0, "site_moments_μB": {"Tc": [2.07, -2.07], "Cl": [0.05, -0.05]}, "list_of_orders": [{"order": "the ground state's order (spins opposed in 2/3 of the Tc–Tc pairs at 6.35 Å and 2/3 at 7.68 Å)", "energy_meV_per_magnetic_atom": -2.8}, {"order": "spins opposed in 2/3 of the Tc–Tc pairs at 6.35 Å and half at 7.68 Å", "energy_meV_per_magnetic_atom": -2.8}, {"order": "spins opposed in 2/3 of the Tc–Tc pairs at 6.35 Å and 1/3 at 7.68 Å", "energy_meV_per_magnetic_atom": -2.7}, {"order": "spins opposed in none of the Tc–Tc pairs at 6.35 Å and all at 7.68 Å", "energy_meV_per_magnetic_atom": -0.7}, {"order": "parallel spins", "energy_meV_per_magnetic_atom": 0}]}, "ground_state": {"method": "r²SCAN+rVV10", "program": "dft", "energy_above_hull_meV_per_atom": 40}, "notes_on_the_results": {"notes": ["By their coarse meshes of k-points, the list's energies can be several meV off.", "Spins are opposed in 2/3 of the Tc–Tc pairs at 6.35 Å and in 2/3 at 7.68 Å. The spins form alternating (110) layers, 3.2 Å apart. With its spins parallel, the net moment is 3.00 μB per formula unit, which counts the spin outside the spheres too.", "This is the lowest state found from seven collinear starts. The list's distances and energies, per Tc, are from rougher runs with fewer k-points, on the structure relaxed from parallel spins. With the full k-points, and relaxed only where that promised a gain, this state lies 2.8 meV per Tc below parallel spins. Relaxing this order promised next to no gain, so its structure is the one to which the parallel start relaxed. The list leaves out further states, from −0.3 up."]}}